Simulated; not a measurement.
{"formula": "LaSc2Mg3", "space_group": "P4/mmm", "property": "a calculation that gave no result", "of": {"calculation": "magnetocrystalline anisotropy", "settings": {"functional": "r2SCAN", "self-consistent": false}}, "method": {"name": "magnetocrystalline anisotropy, for the crystal as relaxed in r²SCAN", "program": "dft"}, "caution": "The crystal's structure or ground state is in some doubt; see the notes after the results.", "structure": {"cell": {"a": 3.556, "c": 12.256}, "sites": [["La", "1a", 0, 0, 0], ["Sc", "2g", 0, 0, 0.3532], ["Mg", "1d", 0.5, 0.5, 0.5], ["Mg", "2h", 0.5, 0.5, 0.198]], "relaxed_in": "r²SCAN", "starting_structure": "a calculated one from the Alexandria database"}, "ground_state": {"method": "r²SCAN", "program": "dft", "energy_above_hull_meV_per_atom": 49, "magnetic_order": "antiferromagnetic"}, "notes_on_the_results": {"notes": ["The anisotropy is not settled, since the spins' response to spin–orbit coupling could not be solved.", "The remaining notes are on the crystal's structure and ground state.", "DFT often gives a metal weak moments that the real one lacks, so this one's may not be real."]}, "run_times": {"this_calculation": ["r²SCAN single point with force-theorem magnetic anisotropy, stopped by an error (12 atoms, 162 k-points, spin-polarised): 2.6 min on 16 vCPUs (AMD EPYC)."]}}